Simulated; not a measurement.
{"formula": "Sr8Co3N8", "space_group": "C2/m", "property": "refractive index and optical absorption", "method": {"name": "r²SCAN by independent particles, moved to HSE06's gap, without excitons, local fields, phonons or spin–orbit coupling", "program": "dft", "known_error": "Our tests don't cover a spectrum that fails its checks."}, "notes": ["Optical spectrum by independent particles, in the DFT code with r²SCAN, without excitons, local fields, phonons or spin–orbit coupling. Every transition is moved up by 1.32 eV, which makes the least direct gap 1.42 eV, as in HSE06. That is also its band gap.", "HSE06 can open a false gap in a magnetic chalcogenide, pnictide or intermetallic compound of V, Cr, Fe, Co or Ni that is really a metal, or make a real gap far too wide: in one of our tests three times the measured one.", "The remaining notes are on the crystal's structure and ground state.", "r²SCAN can choose the wrong magnetic order, or give one to a crystal that really has none."], "caution": "Some of these results are doubtful; see the notes after them.", "structure": {"cell": {"a": 18.733, "b": 5.272, "c": 7.509, "beta": 105.66}, "sites": [["Sr", "4i", 0.0958, 0, 0.4567], ["Sr", "4i", 0.171, 0, 0.9786], ["Sr", "4i", 0.2998, 0, 0.6847], ["Sr", "4i", 0.4668, 0, 0.2394], ["Co", "2a", 0, 0, 0], ["Co", "4i", 0.3124, 0, 0.2948], ["N", "4i", 0.0263, 0, 0.79], ["N", "4i", 0.221, 0, 0.3333], ["N", "4i", 0.3214, 0, 0.064], ["N", "4i", 0.3945, 0, 0.4917]], "relaxed_in": "r²SCAN", "starting_structure": "a calculated one from the Materials Project"}, "values": {"refractive_index_at_589_nm": null, "onset_of_direct_absorption_at_1_per_μm_eV": null}, "ground_state": {"method": "r²SCAN", "program": "dft", "energy_above_hull_meV_per_atom": 0, "magnetic_order": "antiferromagnetic"}, "notes_on_the_results": {"notes": ["The unshifted direct gap is under 0.15 eV. The dipoles grow as one over that gap, and a shift doesn't shrink them, so the absorption near the edge can be far too high. So none of the figures in these notes is given as a value.", "The transition across r²SCAN's least direct gap is weak: its Kane energy 2|p|²/m is 0.03 eV, as a mean over polarisations. No transition at that point up to 3.0 eV higher has a mean Kane energy of 1 eV. But absorption is strong just above that gap, from transitions at other k-points, so this one doesn't describe the edge, which is given no Kane energy.", "Averaged over polarisations, absorption reaches 1 per μm (10⁴ cm⁻¹) at 1.42 eV, which is at the band gap of 1.42 eV, and 10 per μm at 1.42 eV. At 589 nm (2.10 eV) it is 0.72 per μm.", "Up to 8 eV, the mean ε₂, smoothed by 0.1 eV, has peaks of 14 at 1.5 eV, 3.1 at 2.7 eV, 5.4 at 3.6 eV and 8.4 at 4.6 eV.", "With the ions held, the mean permittivity is 8.24 in the static limit, for a long-wave index of 2.87 and a birefringence of 0.987. At 589 nm the mean refractive index is 2.13 (1.03 at 40° from a, 2.20 at 55° from a and 2.78 at 35° from c), with a birefringence of 1.754. That photon's energy lies above the direct gap, so the index there is the real part of a complex one, and can change fast with the wavelength. The mean index rises by 2.0584 from 656 to 486 nm, for an Abbe number of 0.6, which doesn't count, since the crystal absorbs at or near those wavelengths.", "Sunlight (AM1.5G) offers 32.0 mA/cm² above the band gap of 1.42 eV, of which a film 500 nm thick on a mirror, with no reflection at its front, absorbs 28.7. With only the radiative loss of a perfect absorber with that gap, the film's efficiency would be 29.6%.", "The shift exceeds the gap that it corrects, so the strength of the absorption near the edge is uncertain. In a magnet one shift for all transitions is crude, and those within an ion's own shell, which colour many such crystals, are missing. Its magnetic order, with its orbitals, has less symmetry than the given structure, and so adds to any difference between polarisations. Domains, or warmth, would average that part out.", "The remaining notes are on the crystal's structure and ground state.", "Calculated moments can open a gap as narrow as this crystal's in one that is really a metal, as r²SCAN's do in TaSe₂, though a real gap may also be wider."]}, "run_times": {"this_property": ["HSE06 single point with band energies (38 atoms, 12 k-points, bands at 10 k-points, spin-polarised): 92 s on 32 vCPUs (AMD EPYC).", "r²SCAN single point with independent-particle optics (38 atoms, 60 k-points, 420 bands, k·p interpolation between the k-points, spin-polarised): 11 min on 16 vCPUs (AMD EPYC).", "r²SCAN single point with independent-particle optics (38 atoms, 60 k-points, 1 k-point for the optics, 155 empty bands, spin-polarised): 2.7 min on 16 vCPUs (AMD EPYC).", "Together these used 4.4 vCPU-hours."]}}